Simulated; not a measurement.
{"formula": "Tl2CuSnS4", "space_group": "I-4", "property": "effective masses", "method": {"name": "r²SCAN+rVV10 without spin–orbit coupling or phonons, as the bare bands' conductivity masses, averaged over each edge's carriers at 300 K", "program": "The DFT code and BoltzTraP2 26.3.1"}, "notes": ["A carrier's mass is the harmonic mean over directions.", "The distance to the next band is the least at one k-point, among the states within 0.1 eV of the edge.", "The masses are averaged over magnetic domains.", "The moments are held in their order, which a real crystal may have lost at 300 K. Another order, even of nearly the same energy, can halve or double a heavy mass.", "The remaining notes are on the crystal's structure and ground state.", "Without a U, the gap in r²SCAN+rVV10 of a compound with moments on an open d shell can be several times too narrow.", "r²SCAN+rVV10 can choose the wrong magnetic order, or give one to a crystal that really has none."], "caution": "Some of these results are doubtful; see the notes after them.", "structure": {"cell": {"a": 7.154, "c": 7.685}, "sites": [["Tl", "2a", 0, 0, 0], ["Tl", "2c", 0, 0.5, 0.25], ["Cu", "2b", 0, 0, 0.5], ["Sn", "2d", 0, 0.5, 0.75], ["S", "8g", 0.1613, 0.2534, 0.5954]], "relaxed_in": "r²SCAN+rVV10", "starting_structure": "a calculated one from the Alexandria database"}, "values": {"electron_mass_mₑ": 3.7, "electron_masses_by_direction_mₑ": {"in the ab plane": 3.2, "along c": 5.0}, "electron_density_of_states_mass_mₑ": 6.8, "effective_density_of_conduction_states_at_300_K_per_cm3": 4.4e+20, "distance_to_the_next_conduction_band_of_its_spin_eV": 1.71, "hole_mass_mₑ": 1.4, "hole_masses_by_direction_mₑ": {"in the ab plane": 1.1, "along c": 3.6}, "hole_density_of_states_mass_mₑ": 3.3, "effective_density_of_valence_states_at_300_K_per_cm3": 1.5e+20, "distance_to_the_next_valence_band_of_its_spin_eV": 0.18}, "ground_state": {"method": "r²SCAN+rVV10", "program": "dft", "energy_above_hull_meV_per_atom": 55, "magnetic_order": "antiferromagnetic", "kind_of_order_is_decided_in_this_method": false}, "notes_on_the_results": {"notes": ["The gap of these bands, 0.32 eV, is well under HSE06's, 1.13, but HSE06 can overstate the gaps of such compounds, so either may be the nearer.", "The magnetic cell is twice as large as the crystal's primitive cell. That folds the bands, so the next band can be the same one, brought from another wavevector.", "The remaining notes are on the crystal's structure and ground state.", "The magnetic order is undecided, since the lowest states are too close to rank with confidence.", "The gap depends on the order: in r²SCAN+rVV10 and on the same k-points, another state, with a net moment of 1.0 μB per formula unit, has a gap that is 0.17 eV narrower."], "on_the_method": {"known_error": "We have no test on magnets or on bands as narrow as its electrons', whose masses depend strongly on the functional, and whose real carriers often hop as small polarons."}}, "run_times": {"this_property": ["r²SCAN+rVV10 single point with band energies, 6 runs (16 atoms, 108 k-points, spin-polarised): from 26 s (bands at 2 k-points) to 5.2 min (bands at 320 k-points) on 16 vCPUs (Intel Xeon), summing to 14 min.", "BoltzTraP2, band interpolation and Boltzmann transport (16 atoms, 8 bands, 583 irreducible k-points): 6 s on 4 vCPUs (AMD EPYC).", "Together these used 3.8 vCPU-hours."]}}